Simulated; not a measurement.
{"formula": "Cr5B3", "space_group": "I4/mcm", "property": "relaxed structure and ground state", "method": {"name": "LAK", "program": "VASP 6.6.1", "in_general": "The crystal is relaxed with density functional theory in VASP, a plane-wave PAW code, using LAK, a meta-GGA functional, with spin. DFT starts from a learned potential's guess (PET-MAD or PET-OMat) where that lies near the starting structure, and from the starting structure too where the guess goes far. A few collinear magnetic orders are tried wherever a moment survives, and the relaxation keeps the starting symmetry unless such an order lowers it. All this is at 0 K, for perfectly ordered crystals, without zero-point energy, spin–orbit coupling, a Hubbard U or long-range dispersion forces. VASP gives the energies, forces and stresses, and our own optimiser moves the atoms and the cell, with the stress corrected for the finite cutoff."}, "values": {"volume_Å3_per_atom": 9.94, "density_g_per_cm3": 6.11, "formation_energy_eV_per_atom": -0.154, "band_gap_eV": 0.0, "magnetic_order": "antiferromagnetic", "net_spin_moment_μB_per_formula_unit": 0.0, "largest_atomic_spin_moment_μB": 1.9}, "structure": {"cell": {"a": 5.6, "c": 10.142}, "sites": [["Cr", "4c", 0, 0, 0], ["Cr", "16l", 0.1739, 0.6739, 0.144], ["B", "4a", 0, 0, 0.25], ["B", "8h", 0.3852, 0.8852, 0]], "relaxed_in": "LAK", "starting_structure": "a calculated one from the Materials Project", "before_relaxation": {"space_group": "I4/mcm", "cell": {"a": 5.41, "c": 9.864}, "sites": [["Cr", "4c", 0, 0, 0], ["Cr", "16l", 0.1711, 0.6711, 0.146], ["B", "4a", 0, 0, 0.25], ["B", "8h", 0.3819, 0.8819, 0]]}}, "notes_on_the_results": {"notes": ["Relaxed Cr₅B₃: space group I4/mcm, 16 atoms in the primitive cell, 9.94 Å³ per atom, 6.11 g/cm³", "Neighbours: Cr1 has 6 B (4 at 2.25 and 2 at 2.54 Å) and 8 Cr at 2.53 Å [CrB₆ octahedron, uneven bonds]. Cr2 has 5 B (2 at 2.20, 1 at 2.22 and 2 at 2.33 Å) and 11 Cr at 2.46 to 2.93 Å. B1 has 10 Cr (8 at 2.33 and 2 at 2.54 Å). B2 has 1 B at 1.82 Å and 8 Cr (4 at 2.20, 2 at 2.22 and 2 at 2.25 Å).", "Formation energy: −0.154 eV per atom, from antiferromagnetic bcc Cr (space group Im-3m) and α-rhombohedral B (space group R-3m).", "Magnetism: antiferromagnetic, with no net moment. Spins are opposed in all of the Cr2–Cr2 pairs at 2.46 Å and in all of the Cr1–Cr2 pairs at 2.53 Å. The spins form alternating (001) layers, 1.5 to 2.1 Å apart. The moments within atomic spheres, whose radii are about 0.4 of each atom's shortest bond and so grow with it, are Cr1 ±1.64, Cr2 ±1.90, B2 ±0.11 μB.", "This is the lowest state found from 73 collinear starts (three more did not converge). On one structure close to the final one, rougher runs with fewer k-points give the states these energies in meV per Cr, by the share of pairs that are opposed: this order (all of Cr2–Cr2 at 2.46 Å, all of Cr1–Cr2 at 2.53 Å, all of Cr2–Cr2 at 2.90 Å and none at 2.93 Å), −104; all of Cr2–Cr2 at 2.46 Å, half of Cr1–Cr2 at 2.53 Å, half of Cr2–Cr2 at 2.90 Å and 2/5 at 2.93 Å (0.9 to 1.6 μB on Cr), −12.8; none of Cr2–Cr2 at 2.46 Å, all of Cr1–Cr2 at 2.53 Å, none of Cr2–Cr2 at 2.90 Å and none at 2.93 Å (1.1 to 1.5 μB on Cr), 0. With each relaxed and with the full k-points, this state lies 82 meV per Cr below the state that parallel spins led to. Some spins of a parallel start turned over by themselves, so there is no relaxed parallel state to compare with. The list leaves out further states, from +17.5 up.", "Band gap (LAK): none, as the valence and conduction bands overlap, by at least 0.19 eV. The density of states at the Fermi level, averaged over about 0.1 eV, is 0.28 per eV per atom."]}, "run_times": {"this_calculation": ["The learned potential PET-OMat, first guess at the structure, which DFT may not use (16 atoms): 9 s on 4 vCPUs (AMD EPYC).", "VASP, LAK single point, 28 runs (light settings): from 5.3 min (16 atoms, 144 k-points) to 5.0 h (16 atoms, 144 k-points, spin-polarised) on 4 vCPUs, summing to 25 h.", "VASP, LAK single point, 48 runs (spin-polarised): from 4.8 min to 3.8 h (both of those: 16 atoms, 144 k-points, light settings) on 16 vCPUs, summing to 51 h.", "The learned potential PET-OMat, finite-difference Hessian to precondition DFT's relaxation, 7 runs: from 8 s (32 atoms) to 14 s (16 atoms) on 4 vCPUs (AMD EPYC), summing to 65 s.", "VASP, LAK relaxation, 7 runs: from 5.7 min (16 atoms, 147 k-points, 4 steps) to 95 min (16 atoms, 147 k-points, spin-polarised, 9 steps) on 16 vCPUs, summing to 4.9 h.", "VASP, LAK single point, with its SCF unconverged, 7 runs (16 atoms, 144 k-points, spin-polarised, light settings): 1.7 to 4.4 h each on 16 vCPUs (AMD EPYC), summing to 19 h.", "VASP, check of an input that wasn't run, unfinished, 4 runs: 1 to 2 s each on 16 vCPUs, summing to 6 s.", "VASP, LAK single point with band energies, 3 runs (32 atoms, 150 k-points, spin-polarised): from 51 min (bands at 10 k-points) to 2.2 h (bands at 150 k-points) on 16 vCPUs (AMD EPYC), summing to 4.3 h.", "Together these used 1370 vCPU-hours."]}}